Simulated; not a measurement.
{"formula": "Ta2MnB2", "space_group": "Immm", "property": "electric field gradients and quadrupole couplings", "method": {"name": "r²SCAN", "program": "dft", "known_error": "In our tests on 74 crystals, none a known magnet or with a U, 83 quadrupole couplings lay typically 10% from the measured ones, but small ones can be far off, and in four salts with nearly degenerate d orbitals Fe's Mössbauer splittings were mostly 1.6 to 3 times too large."}, "notes": ["The gradients are for atoms at rest. Vzz is the tensor's principal value of largest size. A coupling is the size of eQVzz/h, for the isotope's tabulated quadrupole moment Q (Stone, IAEA, INDC(NDS)-0833, 2021).", "Spin–orbit coupling is left out, which can move the gradients at and beside Ta. In our tests it moved some heavy elements' by next to nothing, and Bi's in Bi₂Se₃ by over half.", "The gradients are those of the magnetic state, whose order, uneven filling of the orbitals or slight distortion can give a site a gradient or an asymmetry that the structure's symmetry forbids. Where it makes a site's atoms differ, the largest is given. An NQR line leaves out the hyperfine field of that order, which would split it.", "The remaining notes are on the crystal's structure and ground state.", "r²SCAN can give a metal moments that are too large, or that the real one lacks, and can choose the wrong order."], "caution": "Some of these results are doubtful; see the notes after them.", "values": {"sites": {"Ta": {"Vzz_1e21_V_per_m2": 1.54, "asymmetry": 0.24, "isotope": "181Ta", "quadrupole_coupling_size_MHz": 118, "highest_NQR_line_MHz": 25.2}, "Mn": {"Vzz_1e21_V_per_m2": -3.09, "asymmetry": 0.38, "isotope": "55Mn", "quadrupole_coupling_size_MHz": 24.6, "highest_NQR_line_MHz": 7.2}, "B": {"Vzz_1e21_V_per_m2": -0.36, "asymmetry": 0.55, "Vzz_axis": "along a", "isotope": "11B", "quadrupole_coupling_size_MHz": 0.349, "highest_NQR_line_MHz": 0.183}}}, "structure": {"cell": {"a": 3.274, "b": 4.764, "c": 7.256}, "sites": [["Ta", "4i", 0, 0, 0.2915], ["Mn", "2b", 0, 0.5, 0.5], ["B", "4g", 0, 0.3061, 0]], "relaxed_in": "r²SCAN", "starting_structure": "a guess, made by putting other elements into a known structure and scaling its cell"}, "ground_state": {"method": "r²SCAN", "program": "dft", "energy_above_hull_meV_per_atom": 42, "magnetic_order": "antiferromagnetic"}, "notes_on_the_results": {"notes": ["By Löwdin's projections, B's p orbital along the axis of Vzz holds 0.96 electrons, and the two across it 0.91 each on average. These counts move charge from anions to cations, so they compare only between sites with like neighbours, and to about 0.03 electron. In our tests an imbalance of under 0.2 electron followed the gradient poorly.", "At Ta and Mn, a coarser mesh of k-points may change the gradient by up to a quarter, or by 0.04 × 10²¹ V/m² where it is small.", "The remaining notes are on the crystal's structure and ground state.", "Another structure of this formula, one built by analogy with a form of Ta₂CrB₂, in space group P4/mbm, lies 32 meV per atom below the crystal.", "Against the structure on which the magnetic orders were first compared, the lowest one's relaxation strains the crystal by up to 1.1%."]}, "run_times": {"this_property": ["r²SCAN single point with electric field gradients, 2 runs (10 atoms, spin-polarised): 30 s (1,680 k-points) and 46 s (3,458 k-points) on 16 vCPUs (Intel Xeon).", "r²SCAN single point (10 atoms, 800 k-points, spin-polarised): 20 s on 16 vCPUs (Intel Xeon).", "Together these used 26 vCPU-minutes."]}}